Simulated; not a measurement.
{"formula": "MgCdTe2", "space_group": "Cm", "property": "surface energy and band edges", "of": {"face": "(1 1 -3)", "terminations": ["MgCdTe2, with MgCdTe2 at 2.29 Å beneath it as cut", "MgCdTe2, with MgCdTe2 at 2.29 Å beneath it as cut"]}, "method": {"name": "r²SCAN+rVV10 on a slab, with HSE06 for the band edges that are marked so", "program": "dft", "known_error": "In our tests on ten faces, ionisation energies were on average 0.4 eV off in HSE06 and 0.8 in r²SCAN, and up to 1.1 and 1.7 too low (MgO), and seven faces' affinities 0.3 and 0.4 eV off on average, and up to 0.9 and 1.2; the surface energy is untested."}, "notes": ["The cut breaks 3.4 Cd–Te (2.82 to 2.83 Å) and 3.4 Mg–Te (2.78 to 2.79 Å) bonds per nm², for the two new faces together.", "The slab's two sides end in the same planes, but their atoms may lie differently, so its energy and stress are their means, and any pair of numbers has one for each.", "The slab is bare and stoichiometric. A learned potential (PET-OMat) chose its cut and starting positions, from which r²SCAN+rVV10 relaxed it, with its middle held. A reconstruction may have been missed.", "The remaining notes are on the crystal's structure and ground state.", "The gap in r²SCAN+rVV10 is typically 20 to 30% too narrow, by our tests.", "With spin–orbit coupling a gap in r²SCAN+rVV10 is usually too narrow, so it needn't be nearer the real one than the gap without."], "structure": {"cell": {"a": 15.197, "b": 4.586, "c": 7.92, "beta": 100.07}, "sites": [["Mg", "2a", 0, 0, 0], ["Mg", "2a", 0.2507, 0, 0.7508], ["Cd", "2a", 0.5011, 0, 0.5003], ["Cd", "2a", 0.7504, 0, 0.2471], ["Te", "2a", 0.065, 0, 0.6922], ["Te", "2a", 0.3123, 0, 0.4398], ["Te", "2a", 0.5613, 0, 0.1826], ["Te", "2a", 0.814, 0, 0.9322]], "relaxed_in": "r²SCAN+rVV10", "starting_structure": "a calculated one from the Alexandria database", "slab": {"atoms": 64, "thickness_A": 18.3, "surface_cell": {"a": 7.94, "b": 15.19, "gamma": 100.0}}}, "values": {"mean_surface_energy_J_per_m2": 0.42, "ionisation_energy_eV": [5.84, 5.81], "electron_affinity_eV": [3.79, 3.76], "ionisation_energy_hse06_eV": [6.06, 6.04], "electron_affinity_hse06_eV": [3.67, 3.65], "mean_tensile_surface_stress_averaged_over_directions_N_per_m": 0.3, "outer_atoms_move_out_from_slab_middle_A": [{"Te": 0.22, "Cd": -0.59, "Mg": -0.52}, {"Te": 0.22, "Cd": -0.56, "Mg": -0.54}]}, "ground_state": {"method": "r²SCAN+rVV10", "program": "dft", "energy_above_hull_meV_per_atom": 2, "magnetic_order": "none"}, "notes_on_the_results": {"notes": ["The values leave out spin–orbit coupling, which takes the crystal's gap from 2.05 to 1.80 eV, and can move both band edges."]}, "run_times": {"this_property": ["The learned potential PET-OMat, first guess at the structure, which DFT may not use (8 atoms): 11 s on 4 vCPUs (AMD EPYC).", "The learned potential PET-OMat, screening and relaxations of candidate slabs, 5 runs (at most 128 atoms): from 26 s (1 face) to 2.9 min (16 faces) on 16 vCPUs (Intel Xeon), summing to 5.5 min.", "r²SCAN+rVV10 relaxation in a fixed cell, 6 runs (cell with vacuum): from 39 s (40 atoms, 4 k-points, 4 steps) to 1.7 min (64 atoms, 6 k-points, 5 steps) on 16 vCPUs (AMD EPYC), summing to 7.0 min.", "r²SCAN+rVV10 single point, 25 runs: from 12 s (16 atoms, 36 k-points) to 3.1 min (48 atoms, 42 k-points, cell with vacuum) on 16 vCPUs (AMD EPYC), summing to 27 min.", "r²SCAN+rVV10 single point, 5 runs: from 15 s (8 atoms, 55 k-points) to 41 s (40 atoms, 2 k-points, cell with vacuum) on 4 vCPUs (AMD EPYC), summing to 1.9 min.", "r²SCAN+rVV10 single point with band energies, 3 runs (64 atoms, cell with vacuum): from 2.2 min (5 k-points, bands at 13 k-points) to 3.6 min (6 k-points, bands at 17 k-points) on 16 vCPUs (AMD EPYC), summing to 9.0 min.", "r²SCAN+rVV10 single point with band energies, 2 runs (8 atoms, 36 k-points, bands at 1 k-point): 11 s each on 4 vCPUs (AMD EPYC).", "HSE06 single point with band energies (8 atoms, 36 k-points, bands at 1 k-point): 15 s on 16 vCPUs (AMD EPYC).", "HSE06 single point, 3 runs (40 atoms, cell with vacuum): from 67 s (2 k-points) to 2.3 min (3 k-points) on 16 vCPUs (AMD EPYC), summing to 4.7 min.", "Together these used 14 vCPU-hours.", "These runs were for 8 cuts of its faces together."]}}